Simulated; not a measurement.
{"formula": "K3Ga2As2", "space_group": "Immm", "property": "optical response and colour of a metal", "method": {"name": "r²SCAN+rVV10", "program": "dft", "known_error": "In our tests on 21 metals, its reflectance near 633 nm missed the measured one by 4 percentage points in the median, but by 19 to 28 in copper, TiN and AuAl₂, and in an earlier test by 38 in VN."}, "notes": ["The spectrum is that of independent particles, without local fields or spin–orbit coupling. The free electrons' damping isn't calculated, but taken as 0.1 eV. The transitions between bands are smeared by 0.1 eV, and their lifetimes, which would smooth peaks and dips, are left out.", "A reflectance is a flat surface's at normal incidence, and the colour is that of its mirror reflection in daylight. They and ε are means over polarisations. The film is free-standing and has that mean ε, and the sunlight is AM1.5G. The sphere is far smaller than the wavelength, and a value for a range is a mean over photon energy. The dip is the lowest clear local minimum from 390 to 750 nm, and its place is only rough.", "The lowest plasmon is taken as the first energy at which ε₁ rises through zero with an ε₂ under 2, or under 5 if that zero is sharp. The strongest peak of energy loss can lie far higher."], "structure": {"cell": {"a": 4.029, "b": 5.257, "c": 19.169}, "sites": [["K", "2a", 0, 0, 0], ["K", "4j", 0.5, 0, 0.186], ["Ga", "4i", 0, 0, 0.4375], ["As", "4j", 0.5, 0, 0.3655]], "relaxed_in": "r²SCAN+rVV10", "starting_structure": "a calculated one from the Alexandria database"}, "values": {"unscreened_plasma_energy_of_free_electrons_eV": 1.63, "least_unscreened_plasma_energy_over_polarisations_eV": 0.29, "polarisation_of_plasmon_and_onset": "along a", "lowest_plasmon_eV": 0.7, "interband_onset_eV": 1.88, "width_of_clear_window_above_plasmon_eV": 1.18, "reflectance_percent": {"450 nm": 28, "550 nm": 30, "633 nm": 27, "650 nm": 27}, "permittivity_at_633_nm": {"ε1": 8.4, "ε2": 4.0}, "dip_in_reflectance": {"wavelength_nm": 490, "reflectance_percent": 26}, "interband_ε2": {"0.5 eV": 0.0, "0.75 eV": 0.01, "1 eV": 0.34, "1.25 eV": 1.8, "1.5 eV": 4.3, "2 eV": 4.0, "3 eV": 7.3, "5 eV": 6.0}, "colour_CIELAB": {"L*": 60, "a*": 0, "b*": 1, "C*": 1}, "sunlight_absorbed_by_an_opaque_piece_percent": 73, "daylight_through_a_10_nm_film_percent": 56, "width_of_hyperbolic_range_eV": 0.47, "absorption_of_a_small_sphere_in_water_um2_per_um3": {"400 to 700 nm": 7.2, "700 to 1350 nm": 1.7}, "mean_interband_ε2_from_800_to_2500_nm": 1.3}, "ground_state": {"method": "r²SCAN+rVV10", "program": "dft", "energy_above_hull_meV_per_atom": 0, "magnetic_order": "none"}, "notes_on_the_results": {"notes": ["The free electrons' plasma energy is 1.63 eV (2.1 along a, 1.8 along b and 0.3 along c). The plasmon is given for light polarised along a, where the crystal conducts best. With the transitions between bands, the lowest plasmon lies at 0.70 eV, where that polarisation's ε₁ rises through zero and ε₂, with the free electrons' part, is 1.3. By axis, the lowest plasmons are: 0.70 eV along a, 0.83 eV along b and none under 8 eV along c.", "Up to 8 eV, the mean ε₂ of the transitions between bands has local peaks of 4.4 at 1.5 eV and 10 at 3.9 eV. For light polarised along a, the ε₂ of the transitions between bands first reaches 1 at 1.88 eV. It stays under 1 from the plasmon up to 1.88 eV, which is a clear window of 1.18 eV.", "At 633 nm, by axis, ε is 13 + 1.7i along a, 4.3 + 0.19i along b and 7.5 + 10i along c. Depending on the polarisation, it reflects 33% along a, 12% along b and 36% along c, a contrast of 24 points.", "Between 0.5 and 5 eV, a small sphere of it in water absorbs with its most prominent peak at 0.63 eV, where its cross-section for each volume is 25 μm² per μm³ and ε is −3.5 + 1.3i for the polarisation that absorbs most. By 5 eV that cross-section has risen further, to 68. The sphere's plasmon needs ε₁ near −3.5 and a small ε₂.", "From 0.3 eV, the lowest energy that is looked at, to 0.77 eV the crystal is hyperbolic: ε₁ is negative for one polarisation and positive for another, and in both larger in size than ε₂. The loss matters least at 0.48 eV, where ε is −10 + 4.0i along a, −9.1 + 2.9i along b and 11 + 0.07i along c. Its upper end is set by the negative ε₁, and just beyond it ε is −0.63 + 0.69i along b."]}, "run_times": {"this_property": ["r²SCAN+rVV10 single point with independent-particle optics (7 atoms, 336 k-points, 84-point k-mesh for the optics, 98 bands, k·p interpolation between the k-points): 78 s on 4 vCPUs (Intel Xeon)."]}}